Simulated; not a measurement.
{"formula": "Na2CaCoO4", "space_group": "I-4", "property": "orbital make-up of the electronic states", "method": {"name": "r²SCAN+U (U = 2.3 eV on Co), with Löwdin's projections of the states", "program": "our DFT code", "known_error": "In our tests on eleven compounds of Cr to Ni, VASP's U, which acts on other orbitals than our DFT code's, gave the d states 1 to 9 points more of the valence edge, in one made the lowest empty state another band's, and moved the d states' centre up by up to 0.4 eV and the anion's p down by up to 0.6 in the five where those were compared, while another choice of orbitals often changes a share by 10 to 60% of itself."}, "notes": ["Our DFT code projects the states on free atoms' orbitals, made orthogonal by Löwdin's method, and our own script averages over energy, so counts and shares are approximate.", "A shell's centre is the mean energy of the middle 80% of its filled states, over all its element's atoms, and its marks are the means around their 10% and 90% points. Its count includes its share of the bonds, so a formally empty shell has one too.", "What a shell has below the lowest energy that is counted, as in the 2s bands of N, O and F, is left out, so its count can be short.", "Energies are from the valence-band top, and states are counted down to −12 eV. A shell may have gaps between its marks, so its centre is a mean and needn't be a level. Weight in a distant band can pull a mark far out, and the centre too.", "The U lowers the filled states of the shell that it acts on and raises the empty ones, so these figures depend on its size.", "The shares of the highest filled and the lowest empty state are means over any states that are degenerate with them. Those within 0.3 eV can differ, since a flatter band nearby can outweigh that state.", "The rest of the states lies in shells that aren't named, such as most elements' outer s, or in no orbital, as between the atoms. Most metals' empty p shells aren't projected on, so their neighbours' counts and shares take in part of that weight.", "The empty d shell of Ca is projected on for the shares, and not for the counts.", "The d shell of Ca is wide enough to take in part of the neighbours' states, so its weight in the filled states can be too high.", "The remaining notes are on the crystal's structure and ground state.", "In our tests on oxides, the gap in r²SCAN with a U missed measured ones by 0.5 eV on average, and was about as often too wide as too narrow.", "r²SCAN+U can choose the wrong magnetic order, or give one to a crystal that really has none."], "caution": "The crystal's structure or ground state is in some doubt; see the notes after the results.", "structure": {"cell": {"a": 5.578, "c": 6.525}, "sites": [["Na", "2a", 0, 0, 0], ["Na", "2c", 0, 0.5, 0.25], ["Ca", "2b", 0, 0, 0.5], ["Co", "2d", 0, 0.5, 0.75], ["O", "8g", 0.2172, 0.2803, 0.684]], "relaxed_in": "r²SCAN+U (U = 2.3 eV on Co)", "starting_structure": "a calculated one from the Alexandria database"}, "values": {"filled_shells": {"Co 3d": {"electrons_per_atom": 6.8, "centre_eV": -4.48, "lower_mark_eV": -6.3, "upper_mark_eV": -1.4}, "O 2p": {"electrons_per_atom": 5.1, "centre_eV": -1.89, "lower_mark_eV": -4.2, "upper_mark_eV": -0.4}}, "shares_within_0.3_eV_of_the_valence_band_top_percent": {"O 2p": 89, "Co 3d": 8, "Ca 3d": 2, "the rest": 2}, "shares_within_0.3_eV_of_the_conduction_band_bottom_percent": {"Co 3d": 59, "O 2p": 35, "Ca 3d": 2, "the rest": 4}, "shares_of_the_highest_filled_state_percent": {"O 2p": 84, "Co 3d": 12, "Ca 3d": 1, "the rest": 3}, "shares_of_the_lowest_empty_state_percent": {"Co 3d": 69, "O 2p": 25, "Ca 3d": 3, "the rest": 3}}, "ground_state": {"method": "r²SCAN+U", "program": "our DFT code", "energy_above_hull_meV_per_atom": 95, "magnetic_order": "antiferromagnetic"}, "notes_on_the_results": {"notes": ["The remaining notes are on the crystal's structure and ground state.", "The electrons with a U may settle in several states, and this is the lowest that a search found in this cell."]}, "run_times": {"this_property": ["Our DFT code, r²SCAN+U single point with density of states, 2 runs (32 atoms, 4×4×4 k-mesh, 9×9×9 k-mesh for the density of states, spin-polarised): 78 s to 3.5 min each on 16 vCPUs.", "Of these, the runs added for the analysis of the shells (methods run: r²SCAN+U) used 55 vCPU-minutes.", "Of these, the runs added for the analysis of the band edges (methods run: r²SCAN+U) used 21 vCPU-minutes.", "A calculation may also rest on runs that weren't added for it."]}}